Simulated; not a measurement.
{"material": "amorphous SiO₂/largely crystalline HfO₂ with an oxide layer of 50% Be and 50% Cs", "family": "dipole layers between amorphous silica and largely crystalline hafnia", "design": {"dopant": "Cs", "codopant": "Be", "share": 50}, "added_cations_1e14_per_cm2": {"Be": 3.63, "Cs": 3.63}, "method": "Learned potentials made this structure. NEP89 quenched the two films, and PET-MAD relaxed them, and then, with every mass set to 25 u, melted the middle of the stack at 5000 K, held it at 3200 K for 4.5 ps, cooled it to 1400 K in 9 ps and then to 100 K, and relaxed it. r²SCAN at 500 eV (PAW, Γ point, dipole correction) then relaxed it for up to 12 steps, towards 0.12 eV/Å. Atoms tagged 0 stayed where the potentials put them, and those tagged 2 moved as one body. The undoped stacks' and crystalline oxides' values were calculated beforehand in the DFT code, with the same PAW files. A threshold shift is the vacuum step of a blank, which is the same stack with a layer of HfO₂, less this stack's.", "check_against_measurements": "This method missed its check: for six elements, differences between mean shifts were 0.32 V off, where 0.25 was allowed and predicting no change gives 0.44. That supports a large change's direction, and not its size. The other quantities are unchecked. No measured shift was compared for Be. No measured shift was compared for Cs.", "limits": "There is no silicon channel, gate metal or fixed charge, and the layer was put at the interface by hand. The potentials have no explicit long-range electrostatics. PET-MAD's energies favour large dipoles more than r²SCAN's do, so it probably exaggerates differences between layers. The slab's free faces can set its gap. The melt's height is fixed by an assumed volume for each oxide, which the added thickness mostly repeats.", "note": "This is one small glass. Its step scatters from glass to glass by 0.6 to 1.2 V, depending on the layer, so only the mean of many is a prediction. A state's shares are as the DFT code divides it among the atoms, and another division would give other shares.", "zero_of_the_shifts": "The blank only adds HfO₂ to HfO₂, which should shift nothing, yet its vacuum step lies 0.26 ± 0.05 V from that of the stack with no layer, for an unknown cause. So the zero of these shifts is unsure by about that much, and those from the blank were mostly more negative than the measured ones.", "threshold_shift_of_all_cells_V": {"mean": -1.373, "standard_error": 0.101, "cells": 124, "mean_from_the_stack_with_no_layer": -1.105}, "r2SCAN": {"vacuum_step_hafnia_less_silica_eV": 1.005, "slab_gap_eV": 2.801, "highest_filled_state_shares": {"Si": 0.0, "O": 0.95, "Hf": 0.05, "Be": 0.0, "Cs": 0.0}, "lowest_empty_state_shares": {"Si": 0.29, "O": 0.67, "Hf": 0.0, "Be": 0.0, "Cs": 0.03}, "threshold_shift_V": -2.401, "largest_force_left_eV_per_angstrom": 0.09, "dopants": {"Be": {"effective_coordination_number": 2.95, "oxygen_bond_angstrom": 1.542, "share_of_its_oxygens_on_Si": 0.22, "share_of_its_oxygens_on_Hf": 0.67}, "Cs": {"effective_coordination_number": 5.67, "oxygen_bond_angstrom": 3.064, "share_of_its_oxygens_on_Si": 0.33, "share_of_its_oxygens_on_Hf": 0.62}}, "Si_O_Si_bridges": 47, "oxygens_on_one_Si": 2, "O_O_bonds": 0}, "structure_from_the_learned_potentials": {"cell_angstrom": [10.5, 10.5, 29.0], "elements": "Si O O Si O O O O O O O O O O Si O O O O Si O Si O Si O O O Si O O Si O Si Si O O O O O Si O O Si Si Si Si Si O O O O O O Si Si O O O Si Si Si Si O O O O O O Si Si O O O O Hf O O Hf Hf O O Hf O O O O O Hf Hf O O Hf Hf O O Hf O O O O O Hf O O O Hf Hf Hf O O Hf O O O Hf O O O O O O O O Hf O Hf Hf Hf Hf O O O O O O O O Hf Hf Hf Hf O O O Be O Be O O Cs Cs O Be O Cs Be Cs O", "tags": "10011111001101001000000010101101100110010001010000011001001111001111100122122122222111111222112121112121222112121222112211221121211122121222111111111111111111", "positions_angstrom": [[5.379, 5.198, 9.899], [6.033, 1.217, 6.298], [3.886, 8.082, 8.614], [3.163, 4.36, 11.786], [0.93, 1.303, 11.702], [0.117, 6.79, 11.739], [1.57, 4.672, 11.659], [6.75, 4.536, 10.503], [4.447, 2.524, 8.025], [1.002, 2.716, 5.261], [3.075, 2.841, 12.416], [7.712, 2.379, 11.824], [8.086, 0.843, 7.984], [1.285, 7.836, 9.598], [3.244, 1.565, 8.554], [6.092, 9.52, 7.83], [2.649, 7.623, 11.699], [9.304, 9.105, 8.033], [6.905, 5.936, 6.027], [1.547, 9.244, 5.865], [5.449, 5.414, 8.277], [9.769, 4.477, 8.494], [0.288, 3.91, 7.394], [2.596, 6.413, 5.988], [5.999, 0.355, 12.377], [10.462, 9.365, 5.586], [0.261, 0.488, 9.222], [6.982, 0.121, 7.0], [3.832, 5.604, 12.681], [4.045, 4.365, 10.408], [2.14, 1.703, 5.876], [9.248, 4.545, 11.692], [4.15, 7.059, 11.92], [4.805, 9.402, 8.801], [7.857, 9.764, 5.932], [8.873, 3.402, 9.42], [7.536, 0.895, 14.311], [8.753, 5.523, 7.804], [1.642, 5.239, 5.39], [2.561, 1.524, 11.587], [5.622, 3.816, 6.125], [9.032, 7.354, 5.969], [8.516, 5.862, 6.24], [6.795, 1.633, 13.077], [4.952, 2.414, 6.474], [0.056, 0.2, 10.839], [9.152, 8.893, 6.398], [4.192, 6.049, 5.968], [2.104, 0.169, 5.324], [2.278, 7.878, 5.283], [9.487, 4.816, 5.379], [2.839, 1.881, 10.054], [0.581, 9.346, 11.579], [5.515, 5.344, 6.641], [2.284, 7.912, 8.365], [5.181, 9.546, 10.35], [2.138, 6.531, 7.543], [2.01, 1.713, 7.512], [9.2, 0.008, 8.865], [1.155, 7.906, 11.181], [0.131, 5.248, 11.186], [8.094, 3.644, 10.874], [3.814, 0.082, 8.392], [1.738, 9.137, 7.468], [0.167, 5.258, 9.586], [8.927, 10.451, 10.531], [5.141, 6.64, 10.692], [3.387, 0.189, 12.053], [4.843, 9.903, 11.885], [0.465, 4.179, 5.804], [3.65, 2.209, 5.526], [4.817, 8.395, 12.628], [7.356, 10.191, 23.672], [2.108, 3.18, 23.69], [7.803, 8.58, 19.55], [2.108, 10.184, 23.678], [4.552, 6.677, 23.739], [2.313, 8.506, 19.519], [5.98, 3.18, 22.198], [9.796, 3.184, 23.736], [7.356, 3.187, 23.666], [0.735, 10.185, 22.206], [9.797, 6.687, 23.73], [8.784, 6.806, 19.971], [3.904, 8.357, 17.861], [5.719, 0.05, 16.152], [3.524, 3.187, 19.734], [5.049, 3.217, 18.319], [7.716, 4.98, 19.675], [2.108, 6.687, 23.688], [4.552, 3.175, 23.734], [0.738, 3.186, 22.215], [2.46, 4.931, 19.618], [8.836, 3.017, 19.509], [10.121, 4.935, 21.92], [5.07, 10.045, 18.226], [2.144, 8.432, 21.726], [1.132, 10.192, 20.085], [8.78, 10.325, 19.465], [4.036, 1.43, 18.024], [7.392, 8.434, 21.721], [8.144, 4.8, 16.383], [10.119, 8.436, 21.914], [3.519, 6.73, 19.834], [2.147, 4.937, 21.733], [8.65, 8.435, 23.303], [3.4, 1.427, 23.311], [7.668, 1.394, 19.671], [6.894, 4.73, 14.896], [7.394, 4.942, 21.717], [2.376, 1.372, 19.532], [4.551, 10.177, 23.736], [6.221, 6.508, 20.087], [9.797, 10.185, 23.729], [8.647, 1.435, 23.3], [7.391, 1.436, 21.714], [5.464, 2.907, 16.204], [9.166, 5.09, 18.254], [10.12, 1.438, 21.916], [4.864, 1.428, 21.915], [3.564, 10.135, 19.622], [3.996, 4.992, 17.989], [4.87, 4.931, 21.923], [3.4, 8.427, 23.312], [6.261, 3.28, 20.016], [5.023, 6.722, 18.498], [8.648, 4.935, 23.303], [10.28, 6.793, 18.487], [5.982, 10.181, 22.204], [1.015, 3.287, 20.102], [6.228, 10.213, 19.998], [9.424, 3.263, 16.478], [2.144, 1.44, 21.726], [4.868, 8.429, 21.921], [1.159, 5.028, 18.037], [7.357, 6.686, 23.682], [1.214, 1.804, 17.944], [0.738, 6.686, 22.211], [5.986, 6.681, 22.209], [3.403, 4.928, 23.316], [10.451, 3.349, 18.249], [6.617, 5.017, 17.908], [1.199, 8.105, 17.915], [0.99, 6.691, 20.116], [5.979, 3.532, 14.854], [6.352, 8.345, 18.179], [6.992, 10.162, 15.247], [8.942, 8.199, 17.839], [7.8, 8.914, 15.445], [7.779, 7.116, 13.179], [2.986, 1.544, 15.311], [9.018, 6.501, 15.954], [8.425, 7.913, 16.375], [6.638, 1.562, 17.971], [2.288, 6.466, 15.681], [6.055, 1.507, 16.518], [10.029, 0.08, 16.425], [5.734, 2.717, 13.57]]}, "structure_after_r2SCAN": {"cell_angstrom": [10.5, 10.5, 29.0], "elements": "Si O O Si O O O O O O O O O O Si O O O O Si O Si O Si O O O Si O O Si O Si Si O O O O O Si O O Si Si Si Si Si O O O O O O Si Si O O O Si Si Si Si O O O O O O Si Si O O O O Hf O O Hf Hf O O Hf O O O O O Hf Hf O O Hf Hf O O Hf O O O O O Hf O O O Hf Hf Hf O O Hf O O O Hf O O O O O O O O Hf O Hf Hf Hf Hf O O O O O O O O Hf Hf Hf Hf O O O Be O Be O O Cs Cs O Be O Cs Be Cs O", "tags": "10011111001101001000000010101101100110010001010000011001001111001111100122122122222111111222112121112121222112121222112211221121211122121222111111111111111111", "positions_angstrom": [[5.427, 5.249, 9.904], [6.033, 1.217, 6.298], [3.886, 8.082, 8.614], [3.223, 4.392, 11.774], [0.937, 1.33, 11.683], [0.181, 6.785, 11.729], [1.637, 4.678, 11.58], [6.837, 4.652, 10.442], [4.447, 2.524, 8.025], [1.002, 2.716, 5.261], [3.14, 2.867, 12.392], [7.719, 2.35, 11.528], [8.086, 0.843, 7.984], [1.299, 7.854, 9.6], [3.244, 1.565, 8.554], [6.092, 9.52, 7.83], [2.7, 7.686, 11.677], [9.304, 9.105, 8.033], [6.905, 5.936, 6.027], [1.547, 9.244, 5.865], [5.449, 5.414, 8.277], [9.769, 4.477, 8.494], [0.288, 3.91, 7.394], [2.596, 6.413, 5.988], [5.943, 0.516, 12.434], [10.462, 9.365, 5.586], [0.248, 0.505, 9.22], [6.982, 0.121, 7.0], [3.878, 5.656, 12.654], [4.127, 4.381, 10.411], [2.14, 1.703, 5.876], [9.307, 4.522, 11.636], [4.196, 7.116, 11.901], [4.805, 9.402, 8.801], [7.857, 9.764, 5.932], [8.888, 3.395, 9.344], [7.958, 1.11, 13.951], [8.753, 5.523, 7.804], [1.642, 5.239, 5.39], [2.568, 1.557, 11.584], [5.622, 3.816, 6.125], [9.032, 7.354, 5.969], [8.516, 5.862, 6.24], [6.957, 1.785, 12.917], [4.952, 2.414, 6.474], [0.061, 0.214, 10.848], [9.152, 8.893, 6.398], [4.192, 6.049, 5.968], [2.104, 0.169, 5.324], [2.278, 7.878, 5.283], [9.487, 4.816, 5.379], [2.831, 1.903, 10.041], [0.603, 9.361, 11.572], [5.515, 5.344, 6.641], [2.284, 7.912, 8.365], [5.219, 9.616, 10.341], [2.138, 6.531, 7.543], [2.01, 1.713, 7.512], [9.195, 0.006, 8.878], [1.191, 7.924, 11.187], [0.18, 5.251, 11.165], [8.137, 3.702, 10.786], [3.814, 0.082, 8.392], [1.738, 9.137, 7.468], [0.173, 5.283, 9.558], [8.935, 10.416, 10.533], [5.169, 6.7, 10.659], [3.385, 0.207, 12.013], [4.876, 9.987, 11.884], [0.465, 4.179, 5.804], [3.65, 2.209, 5.526], [4.861, 8.464, 12.608], [8.296, 10.891, 23.481], [3.048, 3.88, 23.499], [8.693, 9.204, 19.349], [3.048, 10.884, 23.486], [5.492, 7.377, 23.548], [3.167, 9.197, 19.348], [6.92, 3.88, 22.007], [10.736, 3.884, 23.545], [8.296, 3.887, 23.475], [1.675, 10.885, 22.015], [10.737, 7.387, 23.538], [9.723, 7.453, 19.804], [4.724, 9.034, 17.726], [6.437, 0.639, 16.078], [4.432, 3.898, 19.572], [5.922, 3.91, 18.168], [8.614, 5.63, 19.462], [3.048, 7.387, 23.497], [5.492, 3.875, 23.542], [1.678, 3.886, 22.024], [3.346, 5.622, 19.438], [9.736, 3.676, 19.294], [11.061, 5.635, 21.729], [5.917, 10.701, 18.154], [3.084, 9.132, 21.535], [2.018, 10.892, 19.876], [9.648, 10.96, 19.158], [4.9, 2.086, 17.927], [8.332, 9.134, 21.53], [8.912, 5.284, 16.128], [11.059, 9.136, 21.723], [4.429, 7.419, 19.701], [3.087, 5.637, 21.542], [9.59, 9.135, 23.112], [4.34, 2.127, 23.12], [8.566, 2.046, 19.478], [7.702, 4.992, 14.588], [8.334, 5.642, 21.526], [3.261, 2.064, 19.363], [5.491, 10.877, 23.545], [7.167, 7.183, 19.867], [10.737, 10.885, 23.538], [9.587, 2.135, 23.109], [8.331, 2.136, 21.523], [6.168, 3.466, 16.05], [10.007, 5.758, 17.973], [11.06, 2.138, 21.725], [5.804, 2.128, 21.724], [4.45, 10.799, 19.536], [4.854, 5.696, 17.816], [5.81, 5.631, 21.732], [4.34, 9.127, 23.121], [7.179, 3.96, 19.828], [5.872, 7.409, 18.36], [9.588, 5.635, 23.112], [11.168, 7.414, 18.325], [6.922, 10.881, 22.012], [1.921, 3.99, 19.883], [7.151, 10.908, 19.838], [10.298, 3.842, 16.272], [3.084, 2.14, 21.535], [5.808, 9.129, 21.73], [2.028, 5.722, 17.832], [8.297, 7.386, 23.491], [2.089, 2.469, 17.752], [1.678, 7.386, 22.02], [6.926, 7.381, 22.018], [4.343, 5.628, 23.125], [11.334, 4.022, 18.039], [7.463, 5.574, 17.689], [2.015, 8.796, 17.733], [1.92, 7.375, 19.922], [6.653, 3.909, 14.645], [7.185, 9.028, 18.043], [7.586, 10.6, 15.124], [9.732, 8.682, 17.571], [8.399, 9.37, 15.302], [8.002, 7.574, 13.104], [3.719, 1.943, 15.298], [9.604, 6.997, 15.559], [9.144, 8.383, 16.142], [7.499, 2.233, 17.789], [3.236, 7.266, 15.6], [6.747, 2.095, 16.44], [10.722, 0.654, 16.349], [6.102, 3.019, 13.468]]}, "run_times": ["melt and quench of 2 cells with the learned potential PET-MAD, 64 runs (158 atoms): 2,095 to 4,221 s each on 4 vCPUs (AMD EPYC, Intel Xeon).", "r²SCAN relaxation, 125 runs (158 atoms): 93 to 1,151 s each on 16 vCPUs (AMD EPYC, Intel Xeon).", "HSE06 single point, 4 runs (158 atoms): 336 to 896 s each on 16 vCPUs (AMD EPYC, Intel Xeon)."]}